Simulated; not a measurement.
{"formula": "Sr2SnO4", "space_group": "P4_2/ncm", "property": "band gap", "method": {"name": "HSE06, without phonons or spin–orbit coupling, but for the values that name the coupling", "program": "dft"}, "notes": ["The change that spin–orbit coupling makes to the gap is from HSE06 made self-consistent with it."], "structure": {"origin_choice": 2, "cell": {"a": 5.773, "c": 12.502}, "sites": [["Sr", "8i", 0.0116, 0.0116, 0.1468], ["Sn", "4c", 0, 0, 0.5], ["O", "4a", 0.75, 0.25, 0], ["O", "4e", 0.25, 0.25, 0.4753], ["O", "8i", 0.0364, 0.0364, 0.6628]], "relaxed_in": "r²SCAN", "starting_structure": "a calculated one from the Materials Project"}, "values": {"band_gap_eV": 4.57, "gap_type": "direct", "valence_top_at": "Γ", "conduction_bottom_at": "Γ", "least_direct_gap_eV": 4.57, "band_gap_with_spin_orbit_eV": 4.57, "least_direct_gap_with_spin_orbit_eV": 4.57}, "measured": ["Measured on Sr2SnO4 (Cmce): optical gap 4.6 eV (roughly, at an unstated temperature, by optical absorption)."], "ground_state": {"method": "r²SCAN", "program": "dft", "energy_above_hull_meV_per_atom": 0, "band_gap_eV": 3.62, "band_gap_with_spin_orbit_eV": 3.62, "magnetic_order": "none"}, "notes_on_the_results": {"notes": ["The remaining notes are on the crystal's structure and ground state.", "The crystal's relaxation began in space group Pccn with 28 atoms in the primitive cell, and ended within 0.03 Å of the higher symmetry of space group P4_2/ncm."], "on_the_method": {"known_error": "In our tests on crystals other than halides to which it gave 4 to 6 eV, HSE06 missed 14 measured band gaps by 0.4 eV on average, nearly always too narrow, and 28 edges of absorption by as much, either way."}}, "run_times": {"this_property": ["HSE06 single point with band energies (28 atoms, 18 k-points, bands at 1 k-point): 33 s on 16 vCPUs (AMD EPYC).", "HSE06 single point (28 atoms, 8 k-points): 18 s on 16 vCPUs (AMD EPYC).", "HSE06+SOC single point (28 atoms, 8 k-points): 71 s on 16 vCPUs (AMD EPYC).", "Together these used 33 vCPU-minutes."]}}